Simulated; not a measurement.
{"title": "Pt dissolved in orthorhombic MoN", "series": ["Guests in orthorhombic MoN, between the sites", "Guests in orthorhombic MoN, on the Mo site", "Guests in orthorhombic MoN, on the N site", "Pt in conducting nitrides, between the sites", "Pt in conducting nitrides, on a metal's site", "Pt in conducting nitrides, on a non-metal's site"], "method": "Plane-wave PAW DFT in our DFT code, in a neutral periodic cell of the ideal crystal, of fixed size, at 0 K, with no zero-point energy or spin–orbit coupling. The learned potential PET-OMat-S 1.0 proposed starting structures, and gives none of the values. r²SCAN relaxed them with quicker settings: a 2×2×2 k-mesh, a smearing of 0.2 eV, coarser grids, larger cores for a host's late metals, and plane waves that fade out around 390 eV. r²SCAN's energies are single points at those structures, on a 7×7×6 mesh (interpolated from a coarser one) with that cutoff at 570 eV and a search for lower electronic and magnetic states, and are extrapolated from a smearing of 0.1 eV to none. PBEsol, RPBE and optB86b-vdW gave single points on the coarse mesh, with spin only where r²SCAN has moments and with those structures stretched to each one's own lattice, and take r²SCAN's correction for the mesh.", "definitions": "A solution energy is that of putting one guest atom in the crystal, and is positive where that costs energy. The guest comes from face-centred cubic Pt. A removed host atom goes to a reservoir at either of two limits. Each is where the host meets that pure element (body-centred cubic Mo; N₂ gas) or, if that comes first, where the other element's vacancies cost nothing. Each method has its own limits, which are named as in r²SCAN. These are outer bounds, which ignore antisites, the host's other compounds and any that the guest would form. A relaxation volume is by how much the defect would swell the crystal at a fixed shape (which the bulk modulus also assumes), from the cell's pressure. The strain energy is roughly what that swelling would take off the solution energy, and hasn't been taken off. A route's highest saddle includes the making of any vacancy, and so is its activation energy in equilibrium, along its easiest direction. Routes and sites that aren't listed aren't compared, and may be lower.", "known_errors": "These solution energies haven't been checked against measurements. Interstitials' barriers in compounds haven't been checked against measurements. In compounds, activation energies were on average 51% off the measured ones, and 9 of 10 were too high. That misses our mark for the values. In tests, a final mesh 1.6 times as dense moved 9 solution energies by 0.03 eV on average (0.9% of their size, and 0.06 eV at most). Cells of twice the size moved 15 solution energies by 0.05 eV on average (1.4% of their size, and 0.19 eV at most). VASP in our DFT code's place moved 9 solution energies by 0.01 eV on average (0.3% of their size, and 0.03 eV at most).", "doubts": ["Some of these results are doubtful; see the notes after them."], "host": {"name": "orthorhombic MoN", "structure": "MnP type, a distortion of the NiAs stacking, as a model of the hexagonal δ phase, which is unstable at 0 K in r²SCAN", "space_group": "Pnma (62)", "r²SCAN lattice constants, Å": [5.619, 2.854, 5.016], "r²SCAN bulk modulus, GPa": 355, "supercell": "96 sites, at least 10.24 Å from their images", "formation energy, eV per atom": {"r²SCAN": -0.51, "PBEsol": -0.6, "RPBE": -0.22, "optB86b-vdW": -0.59}, "r²SCAN mean Bader charges, e": {"Mo": 1.48, "N": -1.48}, "r²SCAN chemical potentials, in eV from the pure elements'": {"Mo-rich": {"Mo": 0.0, "N": -1.03}, "N-rich": {"Mo": -1.03, "N": 0.0}}}, "sites": {"on the Mo site": {"solution energy, eV": {"against pure Mo": {"r²SCAN": 4.01, "PBEsol": 3.93, "RPBE": 3.7, "optB86b-vdW": 3.9}, "Mo-rich": {"r²SCAN": 4.01, "PBEsol": 3.93, "RPBE": 3.7, "optB86b-vdW": 3.9}, "N-rich": {"r²SCAN": 2.99, "PBEsol": 2.86, "RPBE": 3.26, "optB86b-vdW": 2.83}}, "agreement": "r²SCAN, PBEsol, RPBE and optB86b-vdW put its value against pure Mo from 3.70 to 4.01 eV, a spread of 8% of r²SCAN's value.", "in r²SCAN": {"guest's nearest atoms' distances, Å": {"N": [2.18, 2.21, 2.29, 2.35, 2.38, 2.47], "Mo": [2.75, 2.76, 2.76]}, "guest's Bader charge, e": 0.36, "guest's Bader volume, Å³": 14.4, "guest's moment, μB": 0.0, "relaxation volume, Å³": 3.0, "those distances in the perfect crystal, Å": {"N": [2.15, 2.18, 2.18, 2.18, 2.18, 2.22], "Mo": [2.65, 2.65]}, "guest's distance from the site, Å": 0.06, "largest move of a host atom, Å": 0.25, "strain energy of the fixed cell, eV": 0.01, "atoms around the guest (x y z from it, Å)": "N 1.26 -1.48 -0.99; N 1.30 1.50 -0.97; N -1.56 1.48 0.80; N -1.62 -1.50 0.79; N 1.63 -0.01 1.73; N -1.51 0.01 -1.95; Mo -0.03 -1.51 2.30; Mo -0.02 1.51 2.31; Mo 2.76 -0.04 -0.20; Mo -2.85 0.03 -0.27; Mo -0.05 -2.92 0.03; Mo -0.05 2.93 0.03; Mo -0.04 1.50 -2.75; Mo -0.03 -1.48 -2.77"}}, "on the N site": {"solution energy, eV": {"against pure N": {"r²SCAN": 6.14, "PBEsol": 6.05, "RPBE": 5.09, "optB86b-vdW": 5.93}, "Mo-rich": {"r²SCAN": 5.12, "PBEsol": 4.84, "RPBE": 4.65, "optB86b-vdW": 4.74}, "N-rich": {"r²SCAN": 6.14, "PBEsol": 5.91, "RPBE": 5.09, "optB86b-vdW": 5.82}}, "agreement": "r²SCAN, PBEsol, RPBE and optB86b-vdW put its value against pure N from 5.09 to 6.14 eV, a spread of 17% of r²SCAN's value.", "in r²SCAN": {"guest's nearest atoms' distances, Å": {"Mo": [2.41, 2.41, 2.41, 2.44, 2.44, 2.46], "N": [2.87, 2.88, 2.88, 2.91, 2.93, 2.98, 3.11]}, "guest's Bader charge, e": -0.98, "guest's Bader volume, Å³": 16.6, "guest's moment, μB": 0.0, "relaxation volume, Å³": 15.3, "those distances in the perfect crystal, Å": {"Mo": [2.15, 2.18, 2.18, 2.18, 2.18, 2.22]}, "guest's distance from the site, Å": 0.04, "largest move of a host atom, Å": 0.41, "strain energy of the fixed cell, eV": 0.27, "atoms around the guest (x y z from it, Å)": "Mo -1.41 -1.60 -1.13; Mo -1.41 0.04 1.96; Mo -1.43 1.60 -1.11; Mo 1.57 1.66 -0.85; Mo 1.56 -1.67 -0.85; Mo 1.59 -0.08 1.88; N -0.03 2.87 -0.02; N -0.03 -2.87 -0.02; N 0.16 1.42 2.50; N 0.09 -1.43 2.53; N 0.13 1.45 -2.55; N 0.13 -1.47 -2.59; N -2.64 1.44 0.78; N -2.68 -1.44 0.85; N 2.75 -0.01 -1.74; N -2.80 -0.01 -1.75; N 2.94 1.41 0.83; N 2.95 -1.41 0.78"}}, "added, as an interstitial": {"solution energy, eV": {"r²SCAN": 8.1, "PBEsol": 7.88, "RPBE": 7.32, "optB86b-vdW": 7.73}, "agreement": "r²SCAN, PBEsol, RPBE and optB86b-vdW put it from 7.32 to 8.10 eV, a spread of 10% of r²SCAN's value.", "in r²SCAN": {"form": "The guest is on a site of N, 0.03 Å from its centre. Empty or shared site: N (3.4 Å from the guest). An atom of N (2.7 Å from the guest) lies off the sites, 1.35 Å from an atom of N. An atom of N (3.9 Å from the guest) lies off the sites, 1.35 Å from an atom of N.", "guest's nearest atoms' distances, Å": {"Mo": [2.4, 2.42, 2.43, 2.44, 2.45, 2.47], "N": [2.72, 2.86, 2.88, 2.92, 2.93, 2.94, 3.02]}, "guest's Bader charge, e": -0.91, "guest's Bader volume, Å³": 16.3, "guest's moment, μB": 0.0, "relaxation volume, Å³": 24.7, "atoms around the guest (x y z from it, Å)": "Mo 1.42 -1.62 1.07; Mo 1.42 0.09 -1.96; Mo 1.45 1.63 1.09; Mo -1.56 -1.66 0.86; Mo -1.45 1.64 1.10; Mo -1.52 -0.18 -1.93; N -2.19 1.40 -0.79; N 0.02 2.86 0.00; N 0.03 -2.88 0.00; N -0.14 -1.44 2.53; N -0.04 -1.43 -2.55; N -0.15 1.43 -2.57; N -0.01 1.48 2.63; N 2.66 1.45 -0.79; N 2.67 -1.44 -0.86; N -2.79 0.02 1.70; N 2.80 -0.02 1.73; N -2.94 -1.37 -0.79", "strain energy of the fixed cell, eV": 0.7}}}, "compared": {"Mo-rich": {"lowest of these sites": {"r²SCAN": "Mo site", "PBEsol": "Mo site", "RPBE": "Mo site", "optB86b-vdW": "Mo site"}, "each route's highest saddle over the guest on its lowest site, or in a pair with a vacancy where that lies lower, eV": {"as an interstitial": {"r²SCAN": 6.93, "PBEsol": 7.0, "RPBE": 6.67, "optB86b-vdW": 6.78}, "by Mo vacancies": {"r²SCAN": 2.99, "PBEsol": 3.5, "RPBE": 2.79, "optB86b-vdW": 3.35}}, "such a pair's depth under the lowest site, with its vacancy paid for and with no clusters, eV": {"on Mo sites": {"r²SCAN": -0.12, "PBEsol": -0.41, "RPBE": 0.23, "optB86b-vdW": -0.4}}, "lowest of these routes": {"r²SCAN": "by Mo vacancies", "PBEsol": "by Mo vacancies", "RPBE": "by Mo vacancies", "optB86b-vdW": "by Mo vacancies"}}, "N-rich": {"lowest of these sites": {"r²SCAN": "Mo site", "PBEsol": "Mo site", "RPBE": "Mo site", "optB86b-vdW": "Mo site"}, "each route's highest saddle over the guest on its lowest site, or in a pair with a vacancy where that lies lower, eV": {"as an interstitial": {"r²SCAN": 8.86, "PBEsol": 8.73, "RPBE": 7.55, "optB86b-vdW": 8.53}, "by Mo vacancies": {"r²SCAN": 2.88, "PBEsol": 3.09, "RPBE": 2.79, "optB86b-vdW": 2.95}}, "such a pair's depth under the lowest site, with its vacancy paid for and with no clusters, eV": {"on Mo sites": {"r²SCAN": 0.91, "PBEsol": 0.66, "RPBE": 0.67, "optB86b-vdW": 0.67}}, "lowest of these routes": {"r²SCAN": "by Mo vacancies", "PBEsol": "by Mo vacancies", "RPBE": "by Mo vacancies", "optB86b-vdW": "by Mo vacancies"}}}, "notes_on_the_results": {"doubts": ["With the quicker settings the perfect supercell distorts by itself, and gains 0.07 eV. Its defects may distort it differently, so their energies are uncertain by about that much.", "The route as an interstitial has doubts, which its own record lists.", "The route by Mo vacancies has doubts, which its own record lists."]}, "run_times": ["r²SCAN relaxation of the perfect supercell, in our DFT code (96 atoms): 48 s on 16 vCPUs (AMD EPYC).", "r²SCAN single points at the full cutoff, on the fine mesh with a search for lower electronic states, and on the coarse mesh, in our DFT code, 12 runs (96 to 97 atoms): 683 to 1,975 s each on 16 vCPUs (AMD EPYC, AMD EPYC 9755, Intel Xeon).", "single points in PBEsol, RPBE, optB86b-vdW, in our DFT code, 4 runs (96 to 97 atoms): 85 to 1,509 s each on 8 vCPUs (AMD EPYC, AMD EPYC 9755, Intel Xeon).", "relaxations of a reference crystal or molecule in each functional, in our DFT code, 8 runs (1 to 8 atoms): 7 to 289 s each on 8 vCPUs (AMD EPYC, Intel Xeon).", "a search for single sites' forms with the learned potential PET-OMat-S 1.0, which only proposes structures, 2 runs (96 atoms): 72 to 79 s each on 4 vCPUs (AMD EPYC).", "r²SCAN relaxations of one site, in our DFT code, 2 runs (96 atoms): 112 to 135 s each on 8 vCPUs (AMD EPYC, Intel Xeon).", "a search for forms and paths with the learned potential PET-OMat-S 1.0, which only proposes structures (97 atoms): 3,511 s on 8 vCPUs (AMD EPYC).", "a stretch of the search for the lowest path, which is many r²SCAN relaxations and elastic bands, in our DFT code, 4 runs (97 atoms): 2,490 to 3,541 s each on 16 vCPUs (AMD EPYC, Intel Xeon)."]}